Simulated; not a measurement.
{"formula": "Ni2HfSb", "space_group": "P6_3/mmc", "property": "dilute substitutional solute", "of": {"solute": "Sr"}, "method": {"name": "r²SCAN supercell, relaxed in a fixed cell and corrected for its strain", "program": "dft", "known_error": "In pure non-magnetic metals, plain r²SCAN missed 22 measured heats of solution by 0.13 eV on average and up to 0.5, 32 changes of volume by 0.6 Å³ and up to 3.8, with transition metals' the worst, and 18 bindings with a vacancy by 0.07 eV and up to 0.2, and all three heats at saturation were 0.3 to 0.7 eV too high; no compound was checked."}, "notes": ["One atom of Sr took the place of one of Hf or Sb or Ni in a supercell of 64 atoms that repeats every 11.0 Å, and the atoms were relaxed in the fixed cell. Each of three unlike sites was calculated.", "The values leave out spin–orbit coupling."], "caution": "The crystal's structure or ground state is in some doubt; see the notes after the results.", "values": {"replaces": "Hf", "heat_of_solution_from_its_element_eV": -0.02, "chemical_potential_of_the_replaced_atom_for_that_heat_from_its_element_eV": -1.78, "heat_of_solution_at_saturation_eV": 1.89, "change_of_volume_Å3_per_solute_atom": 12.4}, "structure": {"cell": {"a": 4.178, "c": 8.232}, "sites": [["Ni", "4f", "1/3", "2/3", 0.5966], ["Hf", "2c", "1/3", "2/3", 0.25], ["Sb", "2a", 0, 0, 0]], "relaxed_in": "r²SCAN", "starting_structure": "a calculated one from the Materials Project"}, "ground_state": {"method": "r²SCAN", "program": "dft", "energy_above_hull_meV_per_atom": 50, "magnetic_order": "none"}, "notes_on_the_results": {"notes": ["Its heat of solution on Hf is −0.02 eV, counted from fcc Sr (space group Fm-3m, ferromagnetic in r²SCAN, unlike the real metal; the moments lower that metal by about 8 meV per Sr atom). By these energies the host lies above a mixture of other phases, and so can't grow in equilibrium. The conditions that those would set stand in for its growth, with a chemical potential, counted from the element at 0 K, of −1.78 eV for Hf. The heat would be 3.17 eV on Sb and 5.10 eV on Ni. At saturation the heat on Hf is 1.89 eV, with chemical potentials, counted from the elements at 0 K, of −1.90 eV for Sr and −1.78 eV for Hf, in equilibrium with solid HfNi₃ from the Materials Project, solid NiSb from the Materials Project, solid Hf₃Ni₄Sb₄ from OQMD and solid SrSb (structure by analogy). That heat depends on how stable solid Hf₃Ni₄Sb₄ and solid SrSb really are, for which only a predicted structure was used. The higher the heat at saturation, the less dissolves. The host lies 50 meV per atom above its competing phases of other formulas, and is taken as level with them for the chemical potentials, which is a convention: setting them by the host and some of those phases could move a heat by many times that much.", "With the Sr on Hf, relaxing moves the nearest atoms: 8 Ni by 0.15 Å outwards; 6 Sb by 0.03 Å outwards. The Sr stays on the site, and as nearest neighbours has 8 Ni at 2.87 to 3.02 Å and 6 Sb at 3.20 Å. By the cell's stress and the host's bulk modulus, each atom of Sr would swell the crystal by 12.4 Å³, or 80% of a mean atom's volume. For the fixed cell's strain, 0.05 eV has been taken off its energy there. For a large misfit, larger cells changed the heats by up to 0.2 eV in our three tests, and may change them by more. This state has no moments, and no run started with one on the solute.", "On Sb the Sr would change the volume by +11.1 Å³, and has 6 Ni at 2.65 Å. On Ni it would change the volume by +26.0 Å³, ends 0.57 Å off the site, and has 2 Ni at 2.54 to 3.00 Å, 3 Hf at 2.89 to 3.02 Å and 3 Sb at 2.90 to 2.99 Å.", "No site between the atoms was calculated. Each cell was relaxed again after the Sr had been pushed 0.3 Å off its place, so that no symmetry could hold it. That gained no more than 0.02 eV. A lower form may still have been missed. Zero-point motion and the entropy of vibrations are left out.", "The remaining notes are on the crystal's structure and ground state.", "Learned potentials relaxed some other structures of this formula and put them higher, and DFT didn't calculate them, so one may still be lower."]}, "run_times": {"this_property": ["Choice of a supercell: 3 s on 16 vCPUs (Intel Xeon).", "r²SCAN single point, 3 runs (8 atoms, 1,152 k-points): 28 to 42 s each on 4 vCPUs, summing to 99 s.", "r²SCAN single point, 6 runs (64 atoms): from 72 s (16 k-points, spin-polarised) to 4.3 min (144 k-points) on 16 vCPUs (AMD EPYC), summing to 14 min.", "r²SCAN relaxation in a fixed cell, 9 runs (64 atoms, 16 k-points): from 35 s (4 steps) to 3.0 min (5 steps) on 16 vCPUs, summing to 14 min.", "Together these used 7.6 vCPU-hours.", "Its runs, timed or not, include those on the perfect crystal, but not any shared ones behind its elements' energies and its competing phases."]}}